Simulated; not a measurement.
{"series": "The ions of ScH₃₋ₙ(vinyl)ₙ, in the gas", "what_changes": "the number of H ligands that vinyl replaces, n", "about": "These values are gathered from the members' own records, and the series may have further members that aren't given here. A pair of members is compared in the methods that have both. The methods disagree on it if two put it in opposite orders, each by more than any stated margin, and it's otherwise too close to tell if one is within that margin. Signs are counted likewise. A percentage is null where the mean size is within the margin. Agreement between methods doesn't show that they're right.", "quantities": [{"quantity": "the vertical ionisation energy, in eV", "methods_and_checks": ["Single points in PySCF, in a triple-zeta basis with diffuse functions (quadruple zeta for CCSD(T)), on ωB97X-D3(BJ) structures, with a shared spin–orbit shift and, unless the value is vertical, zero-point energy. A member may never have been made. The check that follows covers only the members that are marked as within it. On 24 measured vertical ionisation energies of transition metals' compounds (d⁰ and d¹⁰ halides and oxides, metallocenes and two carbonyls), ωB97M-V is off by a mean of 0.22 eV (2.3%), which passes the limit of 5% that was set beforehand, as do its trends."], "members": [{"member": "ScH3", "ωB97M-V": 10.1, "PBE0-D3(BJ)": 9.81, "r²SCAN-D4": 9.69, "B2GP-PLYP-D3(BJ)": 10.01, "CCSD(T)": 10.13}, {"member": "ScH(vinyl)2", "note": "ScH(vinyl)2 has 2 further Sc–C contacts at a bonding distance (2.46 Å) and 2 further Sc–H contacts at a bonding distance (2.19 Å).", "ωB97M-V": 9.32, "PBE0-D3(BJ)": 8.9, "r²SCAN-D4": 8.65, "B2GP-PLYP-D3(BJ)": 9.21, "CCSD(T)": 9.29}, {"member": "Sc(vinyl)3", "note": "Sc(vinyl)3 has 3 further Sc–C contacts at a bonding distance (2.46, 2.47 Å) and 3 further Sc–H contacts at a bonding distance (2.18, 2.19 Å).", "ωB97M-V": 9.07, "PBE0-D3(BJ)": 8.69, "r²SCAN-D4": 8.44, "B2GP-PLYP-D3(BJ)": 9.01, "CCSD(T)": 9.03}], "agreement": {"margin": 0.05, "all methods": {"on_each_member's_sign": {"agree": 3, "disagree": 0}, "on_each_pair's_order": {"agree": 3, "disagree": 0}}, "PBE0-D3(BJ) against ωB97M-V": {"on_each_member's_sign": {"agree": 3, "disagree": 0}, "on_each_pair's_order": {"agree": 3, "disagree": 0}, "mean_difference": -0.363, "mean_absolute_difference_as_percent_of_the_mean_size": 3.8, "mean_absolute_difference_in_changes_between_members_as_percent_of_their_mean_size": 12.6}, "r²SCAN-D4 against ωB97M-V": {"on_each_member's_sign": {"agree": 3, "disagree": 0}, "on_each_pair's_order": {"agree": 3, "disagree": 0}, "mean_difference": -0.57, "mean_absolute_difference_as_percent_of_the_mean_size": 6.0, "mean_absolute_difference_in_changes_between_members_as_percent_of_their_mean_size": 25.2}, "B2GP-PLYP-D3(BJ) against ωB97M-V": {"on_each_member's_sign": {"agree": 3, "disagree": 0}, "on_each_pair's_order": {"agree": 3, "disagree": 0}, "mean_difference": -0.0867, "mean_absolute_difference_as_percent_of_the_mean_size": 0.9, "mean_absolute_difference_in_changes_between_members_as_percent_of_their_mean_size": 4.9}, "CCSD(T) against ωB97M-V": {"on_each_member's_sign": {"agree": 3, "disagree": 0}, "on_each_pair's_order": {"agree": 3, "disagree": 0}, "mean_difference": -0.0133, "mean_absolute_difference_as_percent_of_the_mean_size": 0.4, "mean_absolute_difference_in_changes_between_members_as_percent_of_their_mean_size": 6.8}}}, {"quantity": "the adiabatic ionisation energy, in eV", "methods_and_checks": ["Single points in PySCF, in a triple-zeta basis with diffuse functions (quadruple zeta for CCSD(T)), on ωB97X-D3(BJ) structures, with a shared spin–orbit shift and, unless the value is vertical, zero-point energy. A member may never have been made. Each ion has the lowest form that any start reached. Other isomers weren't searched for, and may lie lower. The check that follows covers only the members that are marked as within it. On 23 measured adiabatic ionisation energies of transition metals' compounds (small oxides, carbonyls, Cp compounds and three monofluorides), ωB97M-V is off by a mean of 0.22 eV (2.9%), which passes the limit of 5% that was set beforehand, as do its trends."], "members": [{"member": "ScH3", "note": "ScH3⁺ has 1 new H–H contact at a bonding distance (0.76 Å). So this value isn't comparable with an intact ion's.", "ωB97M-V": 7.25, "PBE0-D3(BJ)": 7.2, "r²SCAN-D4": 7.27, "B2GP-PLYP-D3(BJ)": 7.29, "CCSD(T)": 7.48}, {"member": "ScH(vinyl)2", "note": "ScH(vinyl)2 has 2 further Sc–C contacts at a bonding distance (2.46 Å) and 2 further Sc–H contacts at a bonding distance (2.19 Å). ScH(vinyl)2⁺ has 1 new C–C contact at a bonding distance (1.43 Å). So this value isn't comparable with an intact ion's.", "ωB97M-V": 5.87, "PBE0-D3(BJ)": 5.57, "r²SCAN-D4": 5.64, "B2GP-PLYP-D3(BJ)": 5.89, "CCSD(T)": 6.05}, {"member": "Sc(vinyl)3", "note": "Sc(vinyl)3 has 3 further Sc–C contacts at a bonding distance (2.46, 2.47 Å) and 3 further Sc–H contacts at a bonding distance (2.18, 2.19 Å). Sc(vinyl)3⁺ has 1 new C–C contact at a bonding distance (1.44 Å). So this value isn't comparable with an intact ion's.", "ωB97M-V": 5.38, "PBE0-D3(BJ)": 5.04, "r²SCAN-D4": 5.1, "B2GP-PLYP-D3(BJ)": 5.39, "CCSD(T)": 5.61}], "agreement": {"margin": 0.05, "all methods": {"on_each_member's_sign": {"agree": 3, "disagree": 0}, "on_each_pair's_order": {"agree": 3, "disagree": 0}}, "PBE0-D3(BJ) against ωB97M-V": {"on_each_member's_sign": {"agree": 3, "disagree": 0}, "on_each_pair's_order": {"agree": 3, "disagree": 0}, "mean_difference": -0.23, "mean_absolute_difference_as_percent_of_the_mean_size": 3.7, "mean_absolute_difference_in_changes_between_members_as_percent_of_their_mean_size": 15.5}, "r²SCAN-D4 against ωB97M-V": {"on_each_member's_sign": {"agree": 3, "disagree": 0}, "on_each_pair's_order": {"agree": 3, "disagree": 0}, "mean_difference": -0.163, "mean_absolute_difference_as_percent_of_the_mean_size": 2.9, "mean_absolute_difference_in_changes_between_members_as_percent_of_their_mean_size": 16.0}, "B2GP-PLYP-D3(BJ) against ωB97M-V": {"on_each_member's_sign": {"agree": 3, "disagree": 0}, "on_each_pair's_order": {"agree": 3, "disagree": 0}, "mean_difference": 0.0233, "mean_absolute_difference_as_percent_of_the_mean_size": 0.4, "mean_absolute_difference_in_changes_between_members_as_percent_of_their_mean_size": 1.6}, "CCSD(T) against ωB97M-V": {"on_each_member's_sign": {"agree": 3, "disagree": 0}, "on_each_pair's_order": {"agree": 3, "disagree": 0}, "mean_difference": 0.213, "mean_absolute_difference_as_percent_of_the_mean_size": 3.5, "mean_absolute_difference_in_changes_between_members_as_percent_of_their_mean_size": 2.7}}}, {"quantity": "the adiabatic electron affinity, in eV", "methods_and_checks": ["Single points in PySCF, in a triple-zeta basis with diffuse functions (quadruple zeta for CCSD(T)), on ωB97X-D3(BJ) structures, with a shared spin–orbit shift and, unless the value is vertical, zero-point energy. A member may never have been made. Each ion has the lowest form that any start reached. Other isomers weren't searched for, and may lie lower. The check that follows covers only the members that are marked as within it. On 36 measured adiabatic electron affinities of transition metals' compounds (mostly oxides and carbonyls, with only two halides), ωB97M-V is off by a mean of 0.20 eV (9.8%), which passes the limit of 12% that was set beforehand, as do its trends."], "members": [{"member": "ScH3", "ωB97M-V": 0.9, "PBE0-D3(BJ)": 0.94, "r²SCAN-D4": 1.0, "B2GP-PLYP-D3(BJ)": 0.81, "CCSD(T)": 0.8}, {"member": "ScH(vinyl)2", "note": "ScH(vinyl)2 has 2 further Sc–C contacts at a bonding distance (2.46 Å) and 2 further Sc–H contacts at a bonding distance (2.19 Å).", "ωB97M-V": 0.44, "PBE0-D3(BJ)": 0.46, "r²SCAN-D4": 0.45, "B2GP-PLYP-D3(BJ)": 0.37, "CCSD(T)": 0.32}, {"member": "Sc(vinyl)3", "note": "Sc(vinyl)3 has 3 further Sc–C contacts at a bonding distance (2.46, 2.47 Å) and 3 further Sc–H contacts at a bonding distance (2.18, 2.19 Å). Sc(vinyl)3⁻ has 2 stretched or broken Sc–H bonds (3.02, 3.33 Å). So this value isn't comparable with an intact ion's.", "ωB97M-V": 0.22, "PBE0-D3(BJ)": 0.32, "r²SCAN-D4": 0.26, "B2GP-PLYP-D3(BJ)": 0.24, "CCSD(T)": 0.21}], "agreement": {"margin": 0.05, "all methods": {"on_each_member's_sign": {"agree": 3, "disagree": 0}, "on_each_pair's_order": {"agree": 3, "disagree": 0}}, "PBE0-D3(BJ) against ωB97M-V": {"on_each_member's_sign": {"agree": 3, "disagree": 0}, "on_each_pair's_order": {"agree": 3, "disagree": 0}, "mean_difference": 0.0533, "mean_absolute_difference_as_percent_of_the_mean_size": 10.3, "mean_absolute_difference_in_changes_between_members_as_percent_of_their_mean_size": 11.8}, "r²SCAN-D4 against ωB97M-V": {"on_each_member's_sign": {"agree": 3, "disagree": 0}, "on_each_pair's_order": {"agree": 3, "disagree": 0}, "mean_difference": 0.05, "mean_absolute_difference_as_percent_of_the_mean_size": 9.6, "mean_absolute_difference_in_changes_between_members_as_percent_of_their_mean_size": 13.2}, "B2GP-PLYP-D3(BJ) against ωB97M-V": {"on_each_member's_sign": {"agree": 3, "disagree": 0}, "on_each_pair's_order": {"agree": 3, "disagree": 0}, "mean_difference": -0.0467, "mean_absolute_difference_as_percent_of_the_mean_size": 11.5, "mean_absolute_difference_in_changes_between_members_as_percent_of_their_mean_size": 16.2}, "CCSD(T) against ωB97M-V": {"on_each_member's_sign": {"agree": 3, "disagree": 0}, "on_each_pair's_order": {"agree": 3, "disagree": 0}, "mean_difference": -0.0767, "mean_absolute_difference_as_percent_of_the_mean_size": 14.7, "mean_absolute_difference_in_changes_between_members_as_percent_of_their_mean_size": 16.2}}}, {"quantity": "the peak of the total cross section for ionisation by electrons, in Å²", "methods_and_checks": ["The binary-encounter-Bethe (BEB) model, on PySCF's Hartree–Fock orbitals with its threshold moved to DFT's ionisation energy, or on G₀W₀'s levels from ωB97X-D3(BJ). Both have core potentials beyond Ne. On 1 measured peak cross section of a transition metal's compound, BEB on Hartree–Fock's levels is off by 0.30 Å² (2.0%), but that is too few to judge."], "members": [{"member": "ScH3", "BEB on Hartree–Fock's levels": 5.88, "BEB on G₀W₀'s levels": 5.87}, {"member": "ScH(vinyl)2", "note": "ScH(vinyl)2 has 2 further Sc–C contacts at a bonding distance (2.46 Å) and 2 further Sc–H contacts at a bonding distance (2.19 Å).", "BEB on Hartree–Fock's levels": 13.8, "BEB on G₀W₀'s levels": 15.2}, {"member": "Sc(vinyl)3", "note": "Sc(vinyl)3 has 3 further Sc–C contacts at a bonding distance (2.46, 2.47 Å) and 3 further Sc–H contacts at a bonding distance (2.18, 2.19 Å).", "BEB on Hartree–Fock's levels": 18.6, "BEB on G₀W₀'s levels": 20.2}], "agreement": {"BEB on G₀W₀'s levels against BEB on Hartree–Fock's levels": {"on_each_member's_sign": {"agree": 3, "disagree": 0}, "on_each_pair's_order": {"agree": 3, "disagree": 0}, "mean_difference": 0.997, "mean_absolute_difference_as_percent_of_the_mean_size": 7.9, "mean_absolute_difference_in_changes_between_members_as_percent_of_their_mean_size": 12.7}}}, {"quantity": "the mean static electronic polarisability, in Å³", "methods_and_checks": ["ωB97M-V without its VV10 term, in PySCF, with all electrons in x2c-TZVPPall and diffuse functions. The polarisability is the electronic part alone, from the dipole in small static fields. The check that follows covers only the members that are marked as within it. On 16 measured polarisabilities (of hydrides, halides, three metallocenes and OsO4), ωB97M-V is off by a mean of 0.31 Å³ (3.6%), which passes the limit of 6% that was set beforehand, as do its trends."], "members": [{"member": "ScH3", "ωB97M-V": 6.77}, {"member": "ScH(vinyl)2", "note": "ScH(vinyl)2 has 2 further Sc–C contacts at a bonding distance (2.46 Å) and 2 further Sc–H contacts at a bonding distance (2.19 Å).", "ωB97M-V": 12.8}, {"member": "Sc(vinyl)3", "note": "Sc(vinyl)3 has 3 further Sc–C contacts at a bonding distance (2.46, 2.47 Å) and 3 further Sc–H contacts at a bonding distance (2.18, 2.19 Å).", "ωB97M-V": 15.8}]}]}